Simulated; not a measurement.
{"formula": "Ti3Mn2Fe", "space_group": "P4/mmm", "property": "plasma frequency and Fermi velocity", "method": {"name": "r²SCAN", "program": "The DFT code and BoltzTraP2 26.3.1", "known_error": "In our tests on 28 metals, its plasma frequencies missed the measured ones by 13% in the median and were mostly too high, most of all in the magnets Fe and FeSn, at 1.7 and 2.6 times the measured."}, "notes": ["BoltzTraP2 interpolated the bands from 234 irreducible k-points. The sums over the Fermi surface are at 300 K, without spin–orbit coupling. The plasma frequency is Drude's, unscreened. All electrons are taken to have one mean free path λ, which isn't calculated. Correlations that make electrons heavier are left out.", "These are the figures of the magnetic order that is given, and can change much with that order.", "The remaining notes are on the crystal's structure and ground state.", "r²SCAN puts the magnetic metals Cr, Fe and Co too low in energy beside many of their compounds, so one that has been made can seem unstable, most of all where that element is among its competing phases.", "r²SCAN can give a metal moments that are too large, or that the real one lacks, and can choose the wrong order."], "structure": {"cell": {"a": 3.004, "c": 9.026}, "sites": [["Ti", "1a", 0, 0, 0], ["Ti", "2g", 0, 0, 0.3377], ["Mn", "2h", 0.5, 0.5, 0.1666], ["Fe", "1d", 0.5, 0.5, 0.5]], "relaxed_in": "r²SCAN", "starting_structure": "a calculated one from the Alexandria database"}, "values": {"plasma_frequency_eV": 4.5, "rms_fermi_velocity_1e5_m_per_s": 3.89, "resistivity_times_mean_free_path_1e-16_ohm_m2": 10.0, "lowest_plasma_frequency_eV": 4.07, "highest_plasma_frequency_eV": 4.71, "resistivity_times_mean_free_path_along_best_axis_1e-16_ohm_m2": 8.83, "resistivity_times_mean_free_path_along_worst_axis_1e-16_ohm_m2": 13.8, "spin_polarisation_of_current_percent": -42}, "ground_state": {"method": "r²SCAN", "program": "dft", "energy_above_hull_meV_per_atom": 5, "magnetic_order": "ferrimagnetic"}, "notes_on_the_results": {"notes": ["The plasma frequency is 4.71 eV in the ab plane and 4.07 along c, with a root mean square of 4.50.", "The resistivity times λ is 8.83 × 10⁻¹⁶ Ω m² in the ab plane and 13.8 along c, with a harmonic mean of 10.0.", "The mean plasma frequency is 2.43 eV for the majority spin and 3.79 eV for the minority spin, which add in squares. In these sums the two spins have 0.16 and 0.54 states per eV and atom, with root-mean-square velocities of 4.41 and 3.73 × 10⁵ m/s. With one relaxation time, the current's spin polarisation is 42%, in favour of the minority spin."]}, "run_times": {"this_property": ["r²SCAN single point with band energies (6 atoms, 1,024 k-points, bands at 98 k-points, spin-polarised): 26 s on 4 vCPUs (AMD EPYC).", "r²SCAN single point with band energies, 2 runs (6 atoms, 1,024 k-points, spin-polarised): 11 s (bands at 320 k-points) and 14 s (bands at 234 k-points) on 16 vCPUs (AMD EPYC).", "BoltzTraP2, band interpolation and Boltzmann transport, 2 runs (6 atoms, 16 bands): 8 s (98 irreducible k-points) and 9 s (234 irreducible k-points) on 4 vCPUs (AMD EPYC).", "Together these used 9.5 vCPU-minutes."]}}